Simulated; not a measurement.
{"formula": "Dy(IO3)3·2H2O", "space_group": "P-1", "property": "orbital make-up of the electronic states", "method": {"name": "r²SCAN+rVV10, with Löwdin's projections of the states", "program": "our DFT code", "known_error": "In our tests on 61 crystals, our DFT code and VASP agreed within 0.05 eV on a centre and 1 point on a share nine times in ten, but another choice of orbitals often changes a share by 10 to 60% of itself, and typically moves a centre by 0.1 eV, or by 0.3 for an early metal's d and 0.7 for a metal's p."}, "notes": ["Our DFT code projects the states on free atoms' orbitals, made orthogonal by Löwdin's method, and our own script averages over energy, so counts and shares are approximate.", "A shell's centre is the mean energy of the middle 80% of its filled states, over all its element's atoms, and its marks are the means around their 10% and 90% points. Its count includes its share of the bonds, so a formally empty shell has one too.", "What a shell has below the lowest energy that is counted, as in the 2s bands of N, O and F, is left out, so its count can be short.", "Energies are from the valence-band top, and states are counted down to −12 eV. A shell may have gaps between its marks, so its centre is a mean and needn't be a level. Weight in a distant band can pull a mark far out, and the centre too.", "The shares of the highest filled and the lowest empty state are means over any states that are degenerate with them. Those within 0.3 eV can differ, since a flatter band nearby can outweigh that state.", "The rest of the states lies in shells that aren't named, such as most elements' outer s, or in no orbital, as between the atoms. Most metals' empty p shells aren't projected on, so their neighbours' counts and shares take in part of that weight.", "The d shell of Dy is wide enough to take in part of the neighbours' states, so its weight in the filled states can be too high.", "These states are calculated without spin–orbit coupling, which would split I 5p.", "The remaining notes are on the crystal's structure and ground state.", "Dy is calculated as trivalent, with its 4f electrons held in the core, so their moment and levels are left out. Its PAW file is pslibrary's, regenerated with an added f projector that was set by agreement with VASP.", "The gap in r²SCAN+rVV10 is usually too narrow, but the 4f levels that are left out, above all Pr's and Tb's, can really lie inside a wide gap, and make the real one narrower still.", "The ground state's values with spin–orbit coupling are our DFT code's without it, plus the changes that VASP finds in r²SCAN, since our DFT code can't add it with our PAW files that hold 4f electrons in the core."], "structure": {"cell": {"a": 6.974, "b": 7.093, "c": 10.473, "alpha": 94.04, "beta": 104.65, "gamma": 109.47}, "sites": [["Dy", "2i", 0.1129, 0.4136, 0.2889], ["H", "2i", 0.1208, 0.2565, 0.9011], ["H", "2i", 0.18, 0.0234, 0.3133], ["H", "2i", 0.1958, 0.0732, 0.893], ["H", "2i", 0.2906, 0.0902, 0.2031], ["I", "2i", 0.2804, 0.7276, 0.0373], ["I", "2i", 0.2793, 0.3542, 0.6677], ["I", "2i", 0.3117, 0.8506, 0.5708], ["O", "2i", 0.0851, 0.63, 0.128], ["O", "2i", 0.0909, 0.8573, 0.6308], ["O", "2i", 0.1038, 0.8066, 0.9115], ["O", "2i", 0.1492, 0.7387, 0.3979], ["O", "2i", 0.227, 0.136, 0.267], ["O", "2i", 0.2242, 0.5596, 0.7488], ["O", "2i", 0.2419, 0.2203, 0.8945], ["O", "2i", 0.2886, 0.4666, 0.5166], ["O", "2i", 0.3935, 0.1134, 0.5425], ["O", "2i", 0.4394, 0.9716, 0.1402], ["O", "2i", 0.4368, 0.5487, 0.2435]], "relaxed_in": "r²SCAN+rVV10", "starting_structure": "a measured one from the Crystallography Open Database"}, "values": {"filled_shells": {"Dy 5d": {"electrons_per_atom": 1.2, "centre_eV": -3.31, "lower_mark_eV": -6.7, "upper_mark_eV": -1.1}, "H 1s": {"electrons_per_atom": 0.4, "centre_eV": -6.56, "lower_mark_eV": -7.3, "upper_mark_eV": -3.5}, "I 5p": {"electrons_per_atom": 2.2, "centre_eV": -4.92, "lower_mark_eV": -7.0, "upper_mark_eV": -2.1}, "O 2p": {"electrons_per_atom": 4.9, "centre_eV": -2.37, "lower_mark_eV": -6.0, "upper_mark_eV": -0.5}}, "shares_within_0.3_eV_of_the_valence_band_top_percent": {"O 2p": 85, "I 5p": 5, "Dy 5d": 1, "the rest": 9}, "shares_within_0.3_eV_of_the_conduction_band_bottom_percent": {"I 5p": 54, "O 2p": 28, "Dy 5d": 2, "H 1s": 1, "the rest": 15}, "shares_of_the_highest_filled_state_percent": {"O 2p": 84, "I 5p": 6, "the rest": 10}, "shares_of_the_lowest_empty_state_percent": {"I 5p": 54, "O 2p": 27, "Dy 5d": 2, "the rest": 16}}, "ground_state": {"method": "r²SCAN+rVV10", "program": "our DFT code", "energy_above_hull_meV_per_atom": 0, "magnetic_order_without_4f_moments": "none"}, "notes_on_the_results": {"notes": ["The remaining notes are on the crystal's structure and ground state.", "Its volume ends 8% smaller than in the measured structure from which it began. The calculation leaves out thermal and zero-point expansion."]}, "run_times": {"this_property": ["Our DFT code, r²SCAN+rVV10 single point with density of states (38 atoms, 48 k-points, 486-point k-mesh for the density of states): 3.0 min on 16 vCPUs (AMD EPYC)."]}}